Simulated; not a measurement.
{"formula": "Hf4CN3", "space_group": "Pm-3m", "property": "shifts of the vibrations at Γ with pressure", "method": {"name": "harmonic modes at Γ, from force constants by perturbation theory in r²SCAN, in cells with 2% less and more volume, with the shape and atoms relaxed", "program": "The DFT code, with our own scripts for the modes and their slopes", "known_error": "In our only test on a metal, Sb, the slope was nearly twice the measured one, while in 14 insulators without moments, half of 62 measured slopes, all under 10 cm⁻¹ per GPa, were met within 0.4."}, "notes": ["A Grüneisen parameter is −d ln ν/d ln V, and a slope is that times the frequency over the bulk modulus, both at zero pressure and 0 K.", "In our tests, two codes' Grüneisen parameters differed by up to 0.15 for lines above 170 cm⁻¹, and mostly by up to 0.4 for those from 90 to 150, and none under 90 was compared. For a line near 90 cm⁻¹ that pressure softens fast, they were −5.9 and −4.4.", "In our tests on 20 non-magnetic metals in r²SCAN, 1.5 times the k-points along each axis changed the highest line's Grüneisen parameter by 3% or less in 18, and by 10 and 14% in the other two.", "The k-points can move a metal's low modes far: in our tests a denser mesh raised one by half in one metal, and made a large imaginary one real in another.", "The values leave out spin–orbit coupling."], "caution": "Some of these results are doubtful; see the notes after them.", "values": {"highest_mode_slope_cm-1_per_GPa": 3.1, "highest_mode_gruneisen_parameter": 1.45, "least_gruneisen_parameter_of_modes_from_50_cm-1": 1.2, "modes": [{"frequency_cm-1": 151, "symmetry": "T1u", "allowed_in": "infrared", "gruneisen_parameter": 1.2, "slope_cm-1_per_GPa": 0.7, "kinetic_energy_and_motion": "Hf 99%"}, {"frequency_cm-1": 153, "symmetry": "T2u", "allowed_in": "neither Raman nor infrared", "gruneisen_parameter": 1.3, "slope_cm-1_per_GPa": 0.8, "kinetic_energy_and_motion": "Hf 99%"}, {"frequency_cm-1": 180, "symmetry": "T1u", "allowed_in": "infrared", "gruneisen_parameter": 1.63, "slope_cm-1_per_GPa": 1.1, "kinetic_energy_and_motion": "Hf 99%"}, {"frequency_cm-1": 461, "symmetry": "T1u", "allowed_in": "infrared", "gruneisen_parameter": 2.01, "slope_cm-1_per_GPa": 3.4, "kinetic_energy_and_motion": "N 99%; stretches Hf–N"}, {"frequency_cm-1": 484, "symmetry": "T1u", "allowed_in": "infrared", "gruneisen_parameter": 1.95, "slope_cm-1_per_GPa": 3.5, "kinetic_energy_and_motion": "N 92%; stretches Hf–N"}, {"frequency_cm-1": 499, "symmetry": "T2u", "allowed_in": "neither Raman nor infrared", "gruneisen_parameter": 1.78, "slope_cm-1_per_GPa": 3.2, "kinetic_energy_and_motion": "N 99%; stretches Hf–N"}, {"frequency_cm-1": 575, "symmetry": "T1u", "allowed_in": "infrared", "gruneisen_parameter": 1.45, "slope_cm-1_per_GPa": 3.1, "kinetic_energy_and_motion": "C 96%; stretches Hf–C"}], "bulk_modulus_GPa": 273}, "structure": {"cell": {"a": 4.554}, "sites": [["Hf", "1a", 0, 0, 0], ["Hf", "3c", 0, 0.5, 0.5], ["C", "1b", 0.5, 0.5, 0.5], ["N", "3d", 0.5, 0, 0]], "relaxed_in": "r²SCAN", "starting_structure": "a calculated one from the Alexandria database"}, "ground_state": {"method": "r²SCAN", "program": "dft", "energy_above_hull_meV_per_atom": 13, "magnetic_order": "none"}, "notes_on_the_results": {"notes": ["If it's really a metal, free electrons largely hide the infrared lines.", "A separate calculation of its harmonic spectrum, by frozen waves, found no imaginary mode at its own wavevectors."]}, "run_times": {"this_property": ["r²SCAN relaxation in a fixed cell, 3 runs (8 atoms, 11×11×11 k-mesh, 1 step): 3 to 6 s each on 16 vCPUs (AMD EPYC), summing to 12 s.", "r²SCAN DFPT Γ-point phonons with their ground state, 3 runs (8 atoms, 11×11×11 k-mesh): 5.5 to 9.2 min each on 16 vCPUs, summing to 23 min.", "Together these used 6.3 vCPU-hours."]}}